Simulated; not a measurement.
{"formula": "Rb2BaNpO5", "space_group": "Immm", "property": "relaxed structure and formation energy", "method": {"name": "r²SCAN+U (U = 1 eV on Np)", "program": "dft", "known_error": "On 18 oxides and halides of Np and Pu in our tests, each left out of the fit of its elements' energies, it missed measured formation enthalpies by 0.04 eV per atom on average, but, partly against estimated enthalpies, it put some halides 0.05 to 0.27 too low."}, "notes": ["A learned potential took the relaxation's first steps, and DFT finished it. No distortion of lower symmetry was looked for, except any that an order of spins or orbitals brings, so the crystal may be unstable against one.", "The values with spin–orbit coupling rest on a further run, with no atom moved and the spins started along c. All the others leave it out.", "The hull is built from a list of measured and predicted phases of these elements, in the same method. Most of those were relaxed by a learned potential and then loosely by DFT, which in a few left the potential's cell as it was.", "The energies of the metals with a U, and of O₂, F₂ and Cl₂, each have a shift that is fitted to measured formation enthalpies.", "A label such as O1 counts that element's sites, in the structure's order.", "The formation energy is relative to bcc Rb, bcc Ba, Np's fitted energy and O₂'s fitted energy.", "Our list of phases has no other structure of this formula, so none was compared.", "The moments on neptunium are the spins alone, without the orbital moment, which opposes the spin and is usually as large or larger. The real moments on neptunium, and their order, may be quite different, or they may vanish.", "Neptunium has no stable isotope, so this crystal is radioactive.", "Its gap is called direct or indirect in the zone of the magnetic cell, which is twice as large as the crystal's primitive cell and folds its bands.", "The formation energy isn't corrected for spin–orbit coupling.", "In our tests on NpO₂ and PuO₂, the gap in r²SCAN+U was 0.9 to 1.4 eV too narrow (against the measured gaps in McCleskey et al., J. Appl. Phys. 113, 013515, 2013).", "With spin–orbit coupling a gap in r²SCAN+U is usually too narrow, so it needn't be nearer the real one than the gap without.", "r²SCAN+U can choose the wrong magnetic order, or give one to a crystal that really has none."], "caution": "Some of these results are doubtful; see the notes after them.", "values": {"formation_energy_eV_per_atom": -2.704, "energy_above_hull_meV_per_atom": 4, "band_gap_eV": 2.82, "gap_is_direct": true, "least_direct_gap_eV": 2.82, "density_g_per_cm3": 5.97, "volume_Å3_per_atom": 19.34, "magnetic_order": "antiferromagnetic", "kind_of_order_is_decided_in_this_method": true, "net_moment_μB_per_formula_unit": 0.0, "band_gap_with_spin_orbit_eV": 2.21, "dimensions_of_bonding": 3, "is_polar": false, "nearest_neighbours_Å": {"Np–O": 2.02, "Rb–O": 2.83, "Ba–O": 3.0}, "neighbours": {"Rb": "7 O (2 at 2.83, 1 at 2.95 and 4 at 3.02 Å)", "Ba": "10 O (8 at 3.00 and 2 at 3.04 Å)", "Np": "6 O (4 at 2.02 and 2 at 2.14 Å) [NpO₆ octahedron]", "O1": "2 Np at 2.14 Å (180° apart), 2 Rb at 2.95 Å and 2 Ba at 3.04 Å", "O2": "1 Np at 2.02 Å, 3 Rb (1 at 2.83 and 2 at 3.02 Å) and 2 Ba at 3.00 Å"}, "shortest_distances_of_other_pairs_Å": {"Rb–Np": 3.64, "Ba–Np": 3.72, "Rb–Rb": 3.8}, "lowest_mixture_of_other_formulas": [{"formula": "Rb2NpO4", "space_group": "I4/mmm", "share_of_atoms": 0.389, "formation_energy_eV_per_atom": -2.655, "structure_is_from": "the Materials Project"}, {"formula": "Ba3NpO6", "space_group": "P2_1/c", "share_of_atoms": 0.37, "formation_energy_eV_per_atom": -3.19, "structure_is_from": "our own calculations"}, {"formula": "Rb6NpO6", "space_group": "R-3", "share_of_atoms": 0.241, "formation_energy_eV_per_atom": -2.05, "structure_is_by_analogy": true}], "energy_above_that_mixture_meV_per_atom": 4}, "structure": {"cell": {"a": 4.274, "b": 6.085, "c": 13.387}, "sites": [["Rb", "4i", 0, 0, 0.2795], ["Ba", "2b", 0, 0.5, 0.5], ["Np", "2d", 0.5, 0, 0.5], ["O", "2c", 0.5, 0.5, 0], ["O", "8l", 0, 0.2597, 0.1046]], "relaxed_in": "r²SCAN+U (U = 1 eV on Np)", "before_relaxation": {"source": "a calculated one from the Alexandria database", "space_group": "Immm", "cell": {"a": 4.298, "b": 6.17, "c": 13.548}, "sites": [["Rb", "4i", 0, 0, 0.2796], ["Ba", "2b", 0, 0.5, 0.5], ["Np", "2d", 0.5, 0, 0.5], ["O", "2c", 0.5, 0.5, 0], ["O", "8l", 0, 0.2613, 0.1043]]}}, "notes_on_the_results": {"notes": ["Through its 10 O, Ba shares faces with 2 Ba and 4 Np, and corners with 2 Ba. Through its 6 O, Np shares faces with 4 Ba, and corners with 2 Np (Np–O–Np 180°). That count leaves out Rb.", "The relaxed crystal is itself among the listed phases, one from Alexandria.", "Occupations of the f shells' natural orbitals, out of 1 for each spin, with U = 1 eV on Np: Np, majority 1.00, 0.43, 0.42, 0.27, 0.15, 0.13, 0.12 and minority 0.31 × 2, 0.19, 0.14, 0.12 × 2, 0.00. These 5f orbitals are found without spin–orbit coupling, which would mix them, so the real states are combinations of them.", "The electrons with a U may settle in several states, and this is the lowest that a search found in this cell."]}, "run_times": {"relaxation_and_ground_state": ["The learned potential PET-OMat, first guess at the structure, which DFT may not use (9 atoms): 11 s on 4 vCPUs (AMD EPYC).", "r²SCAN+U single point, 15 runs: from 7 s (9 atoms, 48 k-points, light settings) to 55 s (18 atoms, 24 k-points, spin-polarised, light settings) on 4 vCPUs (Intel Xeon), summing to 7.7 min.", "r²SCAN+U single point, 2 runs (spin-polarised): 20 s (18 atoms, 120 k-points) and 39 s (9 atoms, 48 k-points) on 16 vCPUs.", "r²SCAN+U search for the lowest filling of the orbitals, 2 runs (spin-polarised, light settings): 14 s (18 atoms, 8 k-points) and 48 s (9 atoms, 16 k-points) on 4 vCPUs (Intel Xeon).", "r²SCAN+U relaxation (9 atoms, 48 k-points, spin-polarised, 7 steps): 80 s on 4 vCPUs (Intel Xeon).", "r²SCAN+U single point with band energies, 3 runs (18 atoms, spin-polarised): from 17 s (3×3×3 k-mesh, bands at 11 k-points) to 32 s (120 k-points, bands at 77 k-points) on 16 vCPUs (AMD EPYC), summing to 69 s.", "r²SCAN+U+SOC single point with band energies, 2 runs (18 atoms, 3×3×3 k-mesh): 72 s (bands at 11 k-points) and 6.6 min (with a search for the band edges over many further k-points) on 16 vCPUs (AMD EPYC).", "Together these used 3.3 vCPU-hours."]}}